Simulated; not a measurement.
{"property": "adsorption energy", "adsorbate": "H2S", "adsorbate_name": "hydrogen sulfide", "adsorbate_formula": "H2S", "surface": "bare TiN(100)", "series": ["Adsorption of the hydrides of Si, P, S and Cl on bare TiN(100), changing the element", "Adsorption of the hydrides of group 16 on bare TiN(100), changing the element", "Adsorption of H2S and the thiols, RSH, on bare TiN(100), changing the group R", "Adsorption of H2S on the bare (100) faces of cubic nitrides and carbides, changing the compound", "Adsorption of H2S on the metals, nitrides and oxides that meet in selective deposition, changing the surface"], "definition": "The energy of the slab with one adsorbate, less those of the relaxed clean slab and the free adsorbate, so that a negative one means binding. It has no zero-point, thermal or spin–orbit term.", "method": "Plane-wave PAW DFT, with a dipole correction and Gaussian smearing of 0.2 eV, extrapolated to none. r²SCAN+rVV10 relaxed the slabs at a cutoff of 570 eV with a shifted 2×2 mesh, and their energies are single points with a Γ-centred 3×3 mesh. rev-vdW-DF2, vdW-DF2 and RPBE each relaxed the lowest structure and its references again, with no search of its own (so a looser form may be lower in it) and with the slab scaled to its own lattice, at 510 eV (570 for vdW-DF2). The free adsorbate is in a box, at Γ with 0.01 eV of smearing. The DFT code's cutoffs are the middle of a smooth edge, and its single points have its search for lower electronic states. The slab's runs have no spin.", "slab": "The slab was cut from the bulk crystal, with 4 atomic layers. The lowest 2 are held at the bulk's places. Its cell has 52 Ti and 52 N, and one adsorbate on one side, which is 0.86 per nm².", "search": "The learned potential PET-MAD with D3 and another learned potential proposed poses from 208 starts and 44 further moves. DFT took a few steps in 10 trials, and went on to relax 4. The search was for the whole molecule, and didn't look for its reactions, whose products may lie much lower. Starts were put in contact, so a barrier may lie between the gas and a structure here.", "known_errors": "Against 5 measured energies of small molecules on RuO₂, IrO₂ and TiN, r²SCAN+rVV10 failed our check. It missed them by 0.47 eV on average (41% of their mean), mostly binding too strongly. The other methods' errors in the energies were 31% in rev-vdW-DF2, 17% in vdW-DF2 and 36% in RPBE. None of those adsorbates had S. Against the RPA on its own structures, on Cu, Ru, Mo and TiN, r²SCAN+rVV10 bound molecules more strongly by 0.42 eV on average (44%, in 38 cases), and atoms and radicals by 0.45 eV (12%, in 17). rev-vdW-DF2 did so by 21% and 13%. In 70 random cases, two searches that were at least as thorough as this one differed by over 0.05 eV in five (by up to 1.2 eV, or about 50%), and in a sixth only one of them found a minimum with the molecule whole. So a lower structure is missed in a few per cent or more. In 25 cases, 1.3 to 2 times the area moved the energy by 0.02 eV on average (1%), and 0.19 at most. On ten metallic faces two more held layers moved CO's and O's energies by 0.06 eV on average (2%), and by 0.13 at most. ", "doubts": ["Some of these results are doubtful; see the notes after them."], "adsorption_energy_eV": {"r²SCAN+rVV10": -0.57, "rev-vdW-DF2": -0.52, "vdW-DF2": -0.43, "RPBE": -0.08}, "agreement": "The 4 functionals agree on the sign. They span 0.49 eV, or 86% of r²SCAN+rVV10's value.", "in_r²SCAN+rVV10": {"geometry": {"about": "A bond here is a distance within 0.4 Å of the sum of two covalent radii, or 0.3 Å with H.", "binding": "Its S is bonded to 1 Ti of the surface.", "bonds_to_the_surface": {"adsorbate S (which had bonds to 2 H) to surface Ti (which had 5 N among its neighbours)": {"ang": [2.7], "bond_index_ICOBI": [0.28]}}, "height_of_its_lowest_S_over_the_outermost_N_and_Ti_ang": 2.68, "its_most_changed_bonds_free_and_adsorbed_ang": {"S–H": [[1.341, 1.347], [1.341, 1.347]]}, "angles_free_and_adsorbed_deg": {"at its bonded S": [[91.9], [91.8]]}, "largest_move_in_the_slab_but_for_H_ang": {"Ti": 0.06}, "shortest_distance_to_its_periodic_images_ang": 9.16}, "parts_of_the_energy_eV": {"straining_the_slab": 0.04, "straining_the_adsorbate": 0.0, "joining_the_two_in_those_shapes": -0.61}, "rVV10's_term_within_the_whole_eV": -0.18, "bader_charges_e": {"net_on_the_adsorbate's_atoms": 0.0, "at_its_closest_bonds_before_and_after": {"adsorbate S (which had bonds to 2 H)": [0.06, 0.01], "surface Ti (which had 5 N among its neighbours)": [1.84, 1.84]}}, "dipole_of_the_free_adsorbate_debye": 1.01, "work_function_clean_and_covered_eV": [2.78, 2.55], "d_band_centre_of_the_clean_site_from_the_fermi_level_eV": {"Ti": 0.83}, "vibrations": {"about": "Harmonic and unscaled. The slab is fixed but for atoms bonded to the adsorbate (unless 6.5 or more times as heavy as their partner), so some modes are partly the slab's. The zero-point change is with all of it fixed. The adsorbed list has only modes with over 12% of their kinetic energy on the adsorbate. Modes against the surface are rough, and those under 100 cm⁻¹ aren't listed.", "free_per_cm": [2717, 2702, 1202], "adsorbed_per_cm": [2639, 2633, 1184, 391, 355, 141], "change_of_zero_point_energy_on_adsorption_eV": 0.06}, "structure": {"about": "In Å, from the slab's nearest atom, with z along the outward normal.", "cell_ang": [[10.77, 0.0, 0.0], [0.0, 10.77, 0.0], [0.0, 0.0, 23.0]], "adsorbate": ["S 0.06 0.10 2.70", "H 0.44 -1.17 2.97", "H -1.23 -0.18 2.98"], "nearest_atoms_of_the_slab": ["Ti 0.00 0.00 0.00", "N -2.08 -0.42 0.09", "N 0.42 -2.08 0.08", "N -0.42 2.08 0.09", "N 2.08 0.42 0.09", "Ti 2.49 -1.66 -0.07", "Ti -2.49 1.66 -0.07", "Ti -1.66 -2.49 -0.07", "Ti 1.66 2.49 -0.06", "Ti -4.15 -0.83 -0.07"]}}, "as_the_other_functionals_relaxed_it": {"rev-vdW-DF2": {"lattice_longer_by_percent": 0.1, "bond_from_its_S_to_Ti_ang": 2.7}, "vdW-DF2": {"lattice_longer_by_percent": 2.5, "bond_from_its_S_to_Ti_ang": 2.82}, "RPBE": {"lattice_longer_by_percent": 1.2, "bond_from_its_S_to_Ti_ang": 2.93}}, "orbital_levels_from_the_vacuum_eV": {"about": "An empty level within 1.2 eV of the vacuum is left out.", "r²SCAN+rVV10": {"free_adsorbate": {"highest_filled": -6.54}}}, "notes_on_the_results": {"doubts": ["In r²SCAN+rVV10, the DFT code gave the warning density_in_vacuum for the slab with the adsorbate.", "In rev-vdW-DF2, the DFT code gave the warning density_in_vacuum for the slab with the adsorbate.", "In RPBE, the DFT code gave the warning density_in_vacuum for the slab with the adsorbate."]}, "runs_below": "They are those on the slab with its adsorbate, and any that ran out of memory. The references' had like inputs, and are left out with their warnings. The first steps were stopped after six on purpose, which the DFT code can call a failure.", "run_times": ["relaxations with a learned potential, and not DFT, 2 runs (107 atoms): 2 to 8 s each on one shared H100.", "anneals by molecular dynamics, and relaxations with a learned potential, and not DFT (107 atoms): 14 s on one shared H100.", "search for poses with the learned potential PET-MAD-S 1.6.0 and D3 (107 atoms): 552 s on 16 vCPUs (AMD EPYC).", "r²SCAN+rVV10 first steps from several poses in the DFT code, 3 runs (107 atoms): 294 to 643 s each on 8 vCPUs (AMD EPYC).", "r²SCAN+rVV10 relaxation, 3 runs (107 atoms): 126 to 193 s each on 8 vCPUs (AMD EPYC).", "r²SCAN+rVV10 forces at displaced structures, for vibrations, in the DFT code (107 atoms): 1,127 s on 8 vCPUs (AMD EPYC).", "run in the DFT code that needed more memory: 364 s on 8 vCPUs (AMD EPYC).", "r²SCAN+rVV10 single point (107 atoms): 317 s on 16 vCPUs (AMD EPYC).", "rev-vdW-DF2 relaxation (107 atoms): 71 s on 8 vCPUs (AMD EPYC).", "rev-vdW-DF2 single point (107 atoms): 88 s on 8 vCPUs (AMD EPYC).", "vdW-DF2 relaxation (107 atoms): 149 s on 8 vCPUs (AMD EPYC).", "vdW-DF2 single point (107 atoms): 105 s on 8 vCPUs (AMD EPYC).", "RPBE relaxation (107 atoms): 93 s on 8 vCPUs (AMD EPYC).", "RPBE single point (107 atoms): 77 s on 8 vCPUs (AMD EPYC)."]}